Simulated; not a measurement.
{"formula": "SrGa2S4", "space_group": "I422", "property": "band gap", "method": {"name": "HSE06, without phonons or spin–orbit coupling, but for the values that name the coupling", "program": "dft", "known_error": "In our tests on 150 semiconductors to which it gave 1 to 4 eV, HSE06 missed the measured gap by 0.3 eV on average, and was up to about 1 eV too narrow in ionic ones."}, "notes": ["HSE06's band edges were sought on its k-mesh, at points where the ground state's bands lie at or near their edges, and where its own levels pointed to a narrower gap. So a place that symmetry doesn't fix is usually taken from those bands, and is only rough.", "Coordinates of k are in the reciprocal axes of the conventional cell."], "caution": "The crystal's structure or ground state is in some doubt; see the notes after the results.", "values": {"band_gap_eV": 3.87, "gap_type": "indirect", "valence_top_at": "near k = (0.29, 0.29, 0)", "conduction_bottom_at": "zone-boundary point k = (1, 0, 0)", "least_direct_gap_eV": 4.09, "least_direct_gap_at": "zone-boundary point k = (1, 0, 0)", "band_gap_with_spin_orbit_eV": 3.87}, "measured": ["Measured on SrGa2S4 (orthorhombic, Fddd): band gap 4.4 eV."], "structure": {"cell": {"a": 7.462, "c": 5.98}, "sites": [["Sr", "2a", 0, 0, 0], ["Ga", "4c", 0, 0.5, 0], ["S", "8j", 0.1642, 0.6642, 0.25]], "relaxed_in": "r²SCAN", "starting_structure": "a calculated one from the Alexandria database"}, "ground_state": {"method": "r²SCAN", "program": "dft", "energy_above_hull_meV_per_atom": 33, "band_gap_eV": 3.15, "magnetic_order": "none"}, "notes_on_the_results": {"notes": ["Spin–orbit coupling doesn't change the gap in r²SCAN on this structure, and so is taken not to change HSE06's.", "The remaining notes are on the crystal's structure and ground state.", "The crystal lies 33 meV per atom above another structure of this formula, one from the Materials Project in space group Fddd."]}, "run_times": {"this_property": ["HSE06 single point with band energies (7 atoms, 45 k-points, bands at 8 k-points): 13 s on 16 vCPUs (AMD EPYC).", "r²SCAN+SOC single point with band energies (7 atoms, 4×4×4 k-mesh, with a search for the band edges over many further k-points): 8 s on 16 vCPUs (AMD EPYC).", "Together these used 5.6 vCPU-minutes.", "Of these, the runs added for a study of the band edges with spin–orbit coupling (methods run: r²SCAN+SOC) used 2.1 vCPU-minutes.", "A calculation may also rest on runs that weren't added for it."]}}